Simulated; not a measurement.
{"formula": "FeCuZn4", "space_group": "Cmmm", "property": "electric field gradients and quadrupole couplings", "method": {"name": "r²SCAN", "program": "dft", "known_error": "In our tests on 74 crystals, none a known magnet or with a U, 83 quadrupole couplings lay typically 10% from the measured ones, but small ones can be far off, and in four salts with nearly degenerate d orbitals Fe's Mössbauer splittings were mostly 1.6 to 3 times too large."}, "notes": ["The gradients are for atoms at rest. Vzz is the tensor's principal value of largest size. A coupling is the size of eQVzz/h, for the isotope's tabulated quadrupole moment Q (Stone, IAEA, INDC(NDS)-0833, 2021). A site's number counts its element's sites in the structure's order.", "The gradients are those of the magnetic state, whose order, uneven filling of the orbitals or slight distortion can give a site a gradient or an asymmetry that the structure's symmetry forbids. Where it makes a site's atoms differ, the largest is given. An NQR line leaves out the hyperfine field of that order, which would split it.", "The remaining notes are on the crystal's structure and ground state.", "r²SCAN puts the magnetic metals Cr, Fe and Co too low in energy beside many of their compounds, so one that has been made can seem unstable, most of all where that element is among its competing phases.", "r²SCAN can give a metal moments that are too large, or that the real one lacks, and can choose the wrong order."], "caution": "Some of these results are doubtful; see the notes after them.", "values": {"sites": {"Fe": {"Vzz_1e21_V_per_m2": 2.51, "asymmetry": 0.3}, "Cu": {"Vzz_1e21_V_per_m2": 2.67, "asymmetry": 0.27, "Vzz_axis": "along b", "isotope": "63Cu", "quadrupole_coupling_size_MHz": 14.2, "highest_NQR_line_MHz": 7.18}, "Zn1": {"Vzz_1e21_V_per_m2": 1.27, "asymmetry": 0.78, "isotope": "67Zn", "quadrupole_coupling_size_MHz": 3.76, "highest_NQR_line_MHz": 1.03}, "Zn2": {"Vzz_1e21_V_per_m2": 1.31, "asymmetry": 0.78, "isotope": "67Zn", "quadrupole_coupling_size_MHz": 3.86, "highest_NQR_line_MHz": 1.06}}}, "structure": {"cell": {"a": 3.815, "b": 10.714, "c": 3.836}, "sites": [["Fe", "2a", 0, 0, 0], ["Cu", "2c", 0.5, 0, 0.5], ["Zn", "4i", 0, 0.3363, 0], ["Zn", "4j", 0, 0.1573, 0.5]], "relaxed_in": "r²SCAN", "starting_structure": "a calculated one from the Alexandria database"}, "ground_state": {"method": "r²SCAN", "program": "dft", "energy_above_hull_meV_per_atom": 73, "magnetic_order": "ferromagnetic"}, "notes_on_the_results": {"notes": ["By Löwdin's projections, Cu's d orbitals hold 9.80 electrons, and dxy + dx²−y² − (dxz + dyz)/2 − dz² is −0.03, with z along the axis of Vzz. These counts move charge from anions to cations, so they compare only between sites with like neighbours, and to about 0.03 electron. A positive imbalance makes Vzz more positive, but uneven p orbitals, which aren't counted, often outweigh it.", "At Fe, Zn1 and Zn2, a coarser mesh of k-points may change the gradient by up to a quarter, or by 0.04 × 10²¹ V/m² where it is small."]}, "run_times": {"this_property": ["r²SCAN single point with electric field gradients, 2 runs (6 atoms, spin-polarised): 35 s (2,304 k-points) and 73 s (4,992 k-points) on 16 vCPUs (AMD EPYC).", "r²SCAN single point (6 atoms, 1,280 k-points, spin-polarised): 24 s on 16 vCPUs (AMD EPYC).", "Together these used 35 vCPU-minutes."]}}